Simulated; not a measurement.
{"step": "AlH(CH3)2* → AlH(CH3)* + CH3*", "covered_by": "(MeCp)*, 5 in the cell, or 2.5 a nm²", "abbreviations": {"MeCp": "methylcyclopentadienyl, C6H7"}, "face": "Al₃Sc(111)", "about": "Part of a network of reactions for the thermal atomic layer deposition of Al3Sc on itself. The slab was cut from the crystal at rev-vdW-DF2's lattice (a = 4.094 Å), and is 7.3 Å thick, with its lowest 50% of atoms held and Al and Sc outermost. In rev-vdW-DF2 it had the lowest surface energy of 9 endings of 5 low-index faces that aren't polar, each in its smallest cell, at chemical potentials midway between those of the film's equilibria with its two neighbouring solids. In rev-vdW-DF2's tests of this slab with Cl, CO and an adatom, a finer k-mesh than the energies' moved an energy of adsorption by up to 0.03 eV (2.3%), a wider cell (where the site was the same) by 0.04 eV (2.8%), and more held layers by 0.11 eV (7.6%), where the percentages are of those energies' mean size.", "method": "Plane-wave PAW DFT in our DFT code. rev-vdW-DF2 made the structures and vibrations, from starts that learned potentials proposed, and r²SCAN+rVV10, optB88-vdW and RPBE are single points on those structures. optB88-vdW is close kin to rev-vdW-DF2, so their agreement shows little. RPBE has no dispersion, so it binds large fragments too weakly, to the slab and to each other. A star marks what is adsorbed. Energies are electronic, with no zero-point energy unless they say so. PET-MAD ran with D3 dispersion. The slab is Al84Sc28, with its lowest 56 atoms held, in a cell of 2.03 nm² by 25 Å, with a dipole correction. Its k-mesh is 2×2 shifted for structures and 2×2 shifted for energies, which are extrapolated from a Gaussian smearing of 0.2 eV. Each energy had a search for lower electronic states. rev-vdW-DF2's also tested for a magnet, and the other methods have spin only where it found one. In a bond or a structure the slab's atoms are marked (s) and the layer's (l), and z is from the slab's highest atom under the layer alone. Atoms count as bonded within 1.22 times the sum of their covalent radii plus 0.1 Å, and hollows of different stacking aren't told apart. Wavenumbers are with the slab held still, so by the reduced mass the stretch of a bond to one of its atoms is too low, by up to about half where that atom is much the lighter. The layer is held still too, so the stretch of a heavy atom's bond to one of its light atoms can be several times too low. The layer's copies are spectators, and whatever the equation names is added to them. Every structure has that same count, which stay whole on the slab but are arranged anew, and its energy is taken against the layer alone, as its own search arranged it, which needn't be the lowest way. What is added can squeeze the spectators into the rest of a small cell, which can cost more than on a wide face at this coverage. Only a metal atom that is added, bare or in a complex, may bond to spectators, and not if one of its ligands is their like. Any other bond to one counts as another species, and so as another step. Whether such a layer would form, or last at a process's temperature, isn't tested here. Each reactant and product is at its lowest found, in a cell of its own with the whole layer. But AlH(CH3)2* was sought by landing the free molecule, so a lower form may lie behind a barrier. A path may pass through such a form, and the values still count from the given one.", "the_layer_alone_in_rev-vdW-DF2": {"copies_by_their_bonds": {"C to 1 Sc (×5)": 5}, "it_rebuilds_the_face": "It moves atoms of the slab by up to about 1.3 Å."}, "search": "The learned potential PET-MAD began 18 scans and 40 guesses with the bonds half made, tried tops in 64 further arrangements of the spectators, and refined the lowest. DFT tried 3 of its lowest paths, and a lower one may exist. Moves between sites, of the spectators too, are taken to be faster than the step.", "known_errors": ["Against 15 barriers of small molecules on Ru, Rh, Ir and NiAl, derived from measurements (three are those of functionals that match molecular beams, one of them RPBE), the mean absolute error was 0.41 eV (46% of the mean size) in rev-vdW-DF2, 0.50 (55%) in r²SCAN+rVV10, 0.35 (39%) in optB88-vdW and 0.16 (18%) in RPBE. On average rev-vdW-DF2 put the 7 from the gas 0.56 eV (77%) too low, the 5 splittings on the surface 0.29 eV (31%) too low and the 3 recombinations 0.28 eV (22%) too high. In rev-vdW-DF2, 29 differences between them of over 0.2 eV (0.87 on average) were 58% off, and 86% had the right sign. So rev-vdW-DF2 missed our pass mark (0.2 eV and 25%, with differences under 50% off and 85% right in sign). RPBE met it. Trends between faces are barely tested. No measured case had a halogen, a precursor or a large ligand, or was on Mo or a silicide.", "In all 26 whole reactions that were checked against tabulated enthalpies (of metal halides, carbonyls and RuO₄), all four methods put the way from the gaseous precursor to the film too far uphill, by a mean 1.6 to 1.9 eV a molecule (47% to 57% of the mean size). Their spread doesn't show this error, and how it's shared among the steps is unknown.", "That check is of clean faces. Among spectators only two values were checked, water's binding among O on Ru and CO's barrier to burning among O on Rh (with 0.44 of a layer, against the measured 0.5), and the mean absolute error was 0.18 eV (20% of the mean size) in rev-vdW-DF2, 0.33 (37%) in r²SCAN+rVV10, 0.18 (21%) in optB88-vdW and 0.27 (30%) in RPBE. These are too few for a pass.", "A lower arrangement may exist. A fragment that is no step's reactant has seldom had such a start.", "Of 161 random states and tops on covered faces, a search twice as long from another seed found one lower by over 0.1 eV for 29 (18%), by 1.12 eV at most, and only a higher one for 25. It found one for 1 of the 2 that had none.", "In 14 random cases with no spin in the narrower cells, VASP's r²SCAN+rVV10 gave the saddles' heights over their two ends within 0.008 eV of this program's on average (1.0% of their mean size), and 0.04 eV at worst."], "outcome": "The top is a saddle that was converged on DFT's forces, with a negative curvature along its mode. DFT relaxations from its two sides gave the structures before and after it. Those could stop at 0.05 eV/Å, so either may be a shelf and no true minimum.", "top_above_the_reactants_eV": {"covered": {"rev-vdW-DF2": 0.55, "r²SCAN+rVV10": 0.57, "optB88-vdW": 0.55, "RPBE": 0.54, "range": "0.03 eV, 5% of their mean size (0.02 eV without RPBE)"}, "clean": {"rev-vdW-DF2": 0.45, "r²SCAN+rVV10": 0.53, "optB88-vdW": 0.42, "RPBE": 0.44}}, "top_above_the_free_molecule_eV": {"covered": {"rev-vdW-DF2": -0.67, "r²SCAN+rVV10": -0.8, "optB88-vdW": -0.72, "RPBE": 0.59, "range": "1.39 eV, 200% of their mean size (0.13 eV without RPBE)", "signs": "differ, but only by RPBE's"}, "clean": {"rev-vdW-DF2": -1.17, "r²SCAN+rVV10": -1.28, "optB88-vdW": -1.17, "RPBE": -0.45}}, "top_above_the_products_eV": {"covered": {"rev-vdW-DF2": 0.68, "r²SCAN+rVV10": 0.71, "optB88-vdW": 0.7, "RPBE": 0.62, "range": "0.09 eV, 13% of their mean size (0.03 eV without RPBE)"}, "clean": {"rev-vdW-DF2": 0.65, "r²SCAN+rVV10": 0.71, "optB88-vdW": 0.62, "RPBE": 0.59}}, "reaction_energy_eV": {"covered": {"rev-vdW-DF2": -0.13, "r²SCAN+rVV10": -0.14, "optB88-vdW": -0.15, "RPBE": -0.07, "range": "0.08 eV, 65% of their mean size (0.02 eV without RPBE)", "signs": "agree"}, "clean": {"rev-vdW-DF2": -0.2, "r²SCAN+rVV10": -0.18, "optB88-vdW": -0.2, "RPBE": -0.15}}, "rise_of_the_top_from_the_clean_face_eV": {"rev-vdW-DF2": 0.5, "r²SCAN+rVV10": 0.47, "optB88-vdW": 0.45, "RPBE": 1.04, "range": "0.59 eV, 96% of their mean size (0.05 eV without RPBE)", "signs": "agree"}, "entrance": "PET-MAD pressed the molecule through the layer onto the slab and lifted it off in several ways, and DFT relaxed only the highest point of the lowest one or two, with the height of its centre held and springs that keep its bonds from stretching far, which can raise it. A point whose layer then moved by over 0.8 Å is passed over, so the easiest way in may be lower. It lay 5.2 Å from the slab, and at -0.20 eV against the free molecule in rev-vdW-DF2. So no clear barrier over the gas was seen, but the potential may hide one further in. The layer moved by up to 0.5 Å in that relaxation, so a point further in may lie higher.", "rates": {"about": "By transition-state theory, at kT/h over the highest in free energy of the top and the two sides, with no tunnelling, diffusion or count of equivalent paths. Where two fragments meet, a constant is per site, and is to be multiplied by both coverages. The adsorbate's atoms vibrate harmonically on a rigid slab, with imaginary modes and those under 50 cm⁻¹ raised to that, which understates the entropy of what is loosely bound. They leave out the layer's own vibrations and the entropy of its arrangements.", "°C": [200, 300, 400], "forward": {"rev-vdW-DF2_zero_point_change_to_the_top_eV": -0.03, "rev-vdW-DF2_prefactor_over_the_top_at_300_°C_per_s": "2.7e+12", "log10_rate_constant_per_s": {"rev-vdW-DF2": [6.8, 7.8, 8.5], "r²SCAN+rVV10": [6.6, 7.6, 8.4], "optB88-vdW": [6.8, 7.8, 8.5], "RPBE": [6.9, 7.9, 8.6], "range": [0.3, 0.3, 0.2], "range_without_RPBE": [0.2, 0.2, 0.1]}}, "backward": {"rev-vdW-DF2_zero_point_change_to_the_top_eV": -0.02, "rev-vdW-DF2_prefactor_over_the_top_at_300_°C_per_s": "6.6e+12", "log10_rate_constant_per_s": {"rev-vdW-DF2": [5.8, 7.0, 7.9], "r²SCAN+rVV10": [5.5, 6.8, 7.7], "optB88-vdW": [5.6, 6.9, 7.8], "RPBE": [6.5, 7.6, 8.4], "range": [1.0, 0.8, 0.7], "range_without_RPBE": [0.3, 0.2, 0.2]}}, "from_the_gas": {"about": "Of an ideal gas that is trapped at every collision, and then either leaves or takes this step, on 15 sites a nm². It assumes a free way to where the path begins, which may be a ready hole in the layer, so the real chance may be orders of magnitude lower.", "collisions_per_site_and_s_at_10_Pa": [11000.0, 9600.0, 8900.0], "log10_chance_per_collision_if_the_way_in_is_free": {"rev-vdW-DF2": [-0.1, -0.5, -1.1], "r²SCAN+rVV10": [0.0, -0.1, -0.3], "optB88-vdW": [0.0, -0.3, -0.8], "RPBE": [-12.7, -11.4, -10.5], "range": [12.7, 11.3, 10.2], "range_without_RPBE": [0.1, 0.4, 0.8]}}}, "in_rev-vdW-DF2": {"apart": {"AlH(CH3)2*": "Al to 1 Al and 1 Sc; H to 1 Sc", "AlH(CH3)*": "Al to 2 Al and 1 Sc; H to 1 Sc", "CH3*": "C to 1 Al and 1 Sc; H to 1 Sc"}, "along_the_path": {"before": {"eV_against_the_top_on_the_structures_mesh": -0.39, "parting_Al1–C2_Å": 2.01, "bonded": "Al to 1 Al and 1 Sc; H to 1 Sc"}, "top": {"eV_against_the_top_on_the_structures_mesh": 0.0, "parting_Al1–C2_Å": 2.59, "bonded": "Al to 2 Al and 1 Sc; C to 1 Al; H to 1 Sc"}, "after": {"eV_against_the_top_on_the_structures_mesh": -0.33, "parting_Al1–C2_Å": 3.32, "bonded": "Al to 2 Al and 1 Sc; C to 1 Al and 1 Sc; H to 1 Sc (×2)"}}, "at_the_top": {"bonds_to_the_slab_Å": {"Al1–Al(s)": [2.67, 2.84], "Al1–Sc(s)": [2.73], "C2–Al(s)": [2.12], "H10–Sc(s)": [2.01]}, "own_bonds_Å": {"Al1–C6": 1.97, "Al1–H10": 1.67}, "bader_charge_e": -1.03, "bader_charges_e": {"Al1": 1.22, "C2": -0.74, "C6": -0.7}, "work_function_eV": {"the_layer_alone": 3.78, "with_it": 3.71}, "wavenumbers_cm-1": "151i 72 123 147 158 167 187 212 223 355 408 499 606 611 631 658 1132 1152 1175 1375 1399 1401 1414 1512 2888 2925 2944 2987 2990 3024", "to_the_nearest_spectators_Å": ["H5–H(l) 2.26", "H10–H(l) 2.66", "Al1–H(l) 3.08"], "structure_Å": "Al1 0.00 0.00 0.95; C2 0.62 -2.49 1.31; H3 -0.38 -2.46 1.78; H4 1.33 -1.98 1.99; H5 0.90 -3.56 1.35; C6 -0.38 0.26 2.87; H7 -0.75 1.29 3.04; H8 -1.09 -0.44 3.32; H9 0.57 0.17 3.42; H10 1.46 0.73 0.60; Sc(s) 1.20 0.75 -1.39; Al(s) 0.67 -2.15 -0.78; Al(s) -1.58 -0.22 -1.19; H(l) 3.14 -3.88 1.42; H(l) 3.86 1.37 1.58; H(l) -2.42 -1.67 1.89"}}, "notes": ["Some of the clean face's values are from a cell of another width."], "doubts": ["Some of these results are doubtful; see the notes after them."], "notes_on_the_results": {"doubts": ["AlH(CH3)2*, with the layer, moves an atom of the slab by about 1.38 Å, so it doesn't simply lie on the face as that was cut.", "In rev-vdW-DF2 1 of 6 starts of AlH(CH3)2* on the clean face didn't stay as they were. The lowest of those became Al(CH3)2* + H*, 0.02 eV below the given state, which may be short-lived.", "AlH(CH3)*, with the layer, moves an atom of the slab by about 1.35 Å, so it doesn't simply lie on the face as that was cut.", "In rev-vdW-DF2 1 of 5 starts of AlH(CH3)* on the clean face didn't stay as they were. The lowest of those became Al(CH3)* + H*, 0.14 eV above the given state, which may be short-lived.", "CH3*, with the layer, moves an atom of the slab by about 1.38 Å, so it doesn't simply lie on the face as that was cut.", "The top, with the layer, moves an atom of the slab by about 1.47 Å, so it doesn't simply lie on the face as that was cut."]}, "run_times": ["a search for a fragment's layers with the learned potential PET-MAD (229 atoms): 9,139 s on 16 vCPUs (AMD EPYC).", "anneals by molecular dynamics, and relaxations with a learned potential, and not DFT (177 atoms): 82 s on one shared H100.", "relaxations with a learned potential, and not DFT (177 atoms): 2 s on one shared H100.", "rev-vdW-DF2 relaxation of a slab in our DFT code, 5 runs (177 atoms): 425 to 696 s each on 16 vCPUs (AMD EPYC).", "rev-vdW-DF2 single point on a slab in our DFT code, with a search for lower electronic states, 4 runs (177 to 187 atoms): 137 to 257 s each on 16 vCPUs (AMD EPYC, Intel Xeon).", "a search for a fragment's poses with the learned potential PET-MAD (122 atoms): 1,360 s on 16 vCPUs (AMD EPYC).", "a search for a step's saddles with the learned potential PET-MAD, 2 runs (122 to 187 atoms): 907 to 2,518 s each on 16 vCPUs (AMD EPYC, Intel Xeon).", "a search for a fragment's poses among spectators with the learned potential PET-MAD (187 atoms): 6,641 s on 16 vCPUs (Intel Xeon).", "rev-vdW-DF2 search for a saddle and its ends in our DFT code, with the learned potential PET-MAD choosing the steps (187 atoms): 2,616 s on 16 vCPUs (Intel Xeon).", "r²SCAN+rVV10 single point on a slab in our DFT code, with a search for lower electronic states, 2 runs (177 to 187 atoms): 215 to 450 s each on 16 vCPUs (AMD EPYC, Intel Xeon).", "optB88-vdW single point on a slab in our DFT code, with a search for lower electronic states, 2 runs (177 to 187 atoms): 42 to 43 s each on 16 vCPUs (AMD EPYC).", "RPBE single point on a slab in our DFT code, with a search for lower electronic states, 2 runs (177 to 187 atoms): 36 to 41 s each on 16 vCPUs (AMD EPYC).", "rev-vdW-DF2 force constants of an adsorbate by finite differences in our DFT code, 2 runs (187 atoms): 646 to 845 s each on 16 vCPUs (AMD EPYC)."]}